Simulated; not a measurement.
{"formula": "Sb2Te3", "space_group": "R-3m", "property": "a calculation that gave no result", "of": "the cohesive energy", "method": {"name": "diffusion Monte Carlo on cohesion, starting from the crystal as relaxed in r²SCAN+rVV10", "program": "Quantum ESPRESSO 7.5", "in_general": "Fixed-node diffusion Monte Carlo on LDA's orbitals with ccECP pseudopotentials, extrapolated from two supercells and two time steps, without vibrations or spin–orbit coupling. In our tests this set-up missed twelve simple crystals' measurements without zero-point energy (Goldzak et al., 2022) by 0.05 eV per atom on average and 0.12 at most. r²SCAN's average was 0.06. This set-up missed some compounds of Ti or later groups' metals by up to 0.8. Quantum ESPRESSO gives the crystal's orbitals and size corrections, and QMCPACK its energy. The free atoms are QMCPACK's on PySCF's orbitals, or PySCF's alone for H, Li, Be, Na and Mg. Our own scripts extrapolate the energies."}, "notes": ["Its times may leave out other runs that it had begun."], "structure": {"cell": {"a": 4.284, "c": 31}, "sites": [["Sb", "6c", 0, 0, 0.3971], ["Te", "3a", 0, 0, 0], ["Te", "6c", 0, 0, 0.2148]], "relaxed_in": "r²SCAN+rVV10", "starting_structure": "a measured one from the Crystallography Open Database"}, "notes_on_the_results": {"notes": ["The calculation failed on Sb₂Te₃ in R-3m. It has almost no gap in LDA, whose orbitals this tool takes, and the tool is set up only for a clear one."]}, "run_times": {"this_calculation": ["Quantum ESPRESSO, LDA ground states without and with the KZK finite-size correction (5 atoms, 72 k-points, 100 Ry cutoff): 24 s on 16 vCPUs (AMD EPYC)."]}}